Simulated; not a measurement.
{"film": "amorphous In–Zn oxide (In:Zn = 1:3)", "defect": "one H in an oxygen vacancy", "method": "Plane-wave PAW DFT in VASP 6.6.1, with the potentials In_d, Ga_d_GW, Zn, O and H, at 450 eV, in a periodic amorphous cell of about 72 metal atoms, made self-consistent at the one k-point (¼, ¼, ¼). Each run begins with a rough one in PBEsol, which in a charged cell gives a BRMIX warning, as it starts from neutral atoms. Every run is a single point at a structure that r²SCAN relaxed in our DFT code, in a cell that a learned potential had quenched. A defect's structure is a minimum from a search about one site. It needn't be the lowest there, nor its charge the stable one. The cell has one defect for about 100 O, and a uniform background cancels any charge. Its O are matched to the perfect film's by the least movement, which also names any vacant site, and a distance from the defect is from the nearest of that site and its H. r²SCAN and LAK are meta-GGAs, and HSE06 is a screened hybrid. A quadrupole coupling, as NMR sees it, is C_Q = eQV_zz/h, where V_zz is the largest principal value in size of the electric field gradient at the nucleus, with the atoms at rest and no spin. η is that tensor's asymmetry, from 0 to 1, and near 1 the sign of C_Q means little. Q is 2.85783 for ²H, −25.58 for ¹⁷O, 772 for ¹¹⁵In, 107 for ⁷¹Ga and 122 for ⁶⁷Zn, in mb (Pyykkö, Mol. Phys. 116, 1328, 2018), the last good to 8%. The cores are frozen, so their polarisation is left out. The atoms described are any H, any hydroxyl's O, the nearest metal to any H on metal and, where electrons are trapped, the nearby metal or pair of metals whose spheres gain most s electrons in r²SCAN. Beside an H, those must also match the metals that hold the electrons in our DFT code. If that leaves no O or no metal, the most changed one is added, which is that within 4 Å whose 1s level the defect moves most, up or down. In, Ga and Zn count as bonded to O within 2.65, 2.35 and 2.5 Å, and to H within 2.45, 2.2 and 2.25, and H to O within 1.3.", "film's_making": "The film is modelled by 7 cubic, periodic and stoichiometric cells of 153 atoms, with no surface and no hydrogen of their own. A learned potential cooled each from a melt, at 30 K/ps from 1,900 to 700 K, at no pressure. Most compositions were cooled more slowly, but those like this one then tend to crystallise. 3 more of this film's cells were dropped for beginning to crystallise. r²SCAN relaxed the cells to zero pressure, though a cube keeps a shear stress of about 1 GPa, and aged them: it put a vacancy (neutral, and +2) or a proton at each O, or a hydride beside each metal atom, relaxed, undid that and relaxed again, and kept any form that was over 0.04 eV lower with no O–O or metal–metal bond. A wider search can still find lower ones. A sputtered or ALD film isn't made so, and its structure may differ.", "known_errors": "Against PySCF's r²SCAN with all electrons in 11 small molecules, the gradients at In, Ga and Zn were on average 10 to 12% too small with the usual potentials, and 2 to 4% with semicore ones, which free the next s and p shells. With either they were about 4% too small at O, and 3% too large at H. In four cells of amorphous InGaZnO₄, semicore potentials raised In's by 10%, Ga's by 9% and Zn's by 4%. No value here is corrected for that. In five defects' cells with the usual potentials, a cutoff of 600 eV or four k-points moved an element's in r²SCAN by under 1% on average. No larger cell was tried, and no second code has repeated a film.", "lab_check": "Against seven measured couplings of Zn, Ga and O in crystalline oxides and hydroxides, r²SCAN's median miss was 20%, which misses our bar of 15%, LAK's 20% and HSE06's 18%. r²SCAN's were 20 to 26% too small at three Ga, 43% at the one Zn, and up to 17% too large at three O. With semicore potentials, which we tried afterwards, its median miss was 18%. We found none at In or H, or in a film.", "series": "Quadrupole couplings: single H atoms in oxygen vacancies in amorphous In–Zn oxide (In:Zn = 1:3)", "cell": {"name": "cell 5, site 72", "atoms_with_no_defect": "In18 Zn54 O81", "side_Å": 12.4, "film's_density_g/cm³": 6.03}, "charge": "+1", "hydrogen_is": "H on metal", "metals_about_the_vacant_site_in_the_perfect_film": "Zn4", "atoms_within_4_Å_of_the_defect_or_described_below,_by_their_numbers_in_this_cell,_xyz_in_Å": "the vacant site: 0.01 -0.26 -0.19; H 152: 0.00 0.00 0.00; Zn 37: 1.40 -0.62 1.09; Zn 39: -1.86 0.03 0.37; Zn 59: 0.93 1.07 -1.37; O 102: 1.11 -1.03 -2.53; O 151: 1.05 2.72 -0.17; Zn 50: 0.87 -2.73 -1.56; O 126: 1.90 -2.53 0.08; O 114: 1.82 0.95 2.40; O 79: -2.26 -1.42 1.74; O 140: -2.34 1.45 1.72; O 133: -3.01 0.49 -1.13; O 119: 0.92 -1.60 2.72; O 135: -0.19 1.56 -2.98; O 74: 3.38 -0.22 0.60; Zn 56: -0.36 -0.33 -3.67; O 112: 2.81 1.55 -1.83; Zn 58: -2.38 -2.47 -1.94; Zn 52: -0.94 -1.68 3.17; O 146: -0.83 -3.65 -1.68; In 16: -0.83 3.72 0.26; Zn 69: -1.08 2.06 3.17; O 143: -2.16 -1.19 -3.35", "nuclei": [{"nucleus": "²H of atom 152", "is": "an H on metal", "neighbours_(and_how_many_O_each_metal_has)": "Zn at 1.88 Å (4 O), Zn at 1.90 Å (3 O), Zn at 1.97 Å (4 O); nearest O at 2.92 and 2.95 Å", "C_Q_MHz": {"r²SCAN": -0.028, "LAK": -0.029, "HSE06": -0.03}, "η": {"r²SCAN": 0.66, "LAK": 0.66, "HSE06": 0.67}}, {"nucleus": "¹⁷O of atom 102", "is": "the most changed O within 4 Å", "neighbours_(and_how_many_O_each_metal_has)": "Zn at 1.93 Å (4 O), Zn at 1.97 Å (4 O), Zn at 1.98 Å (4 O), Zn at 2.40 Å (4 O)", "from_the_defect_Å": 2.7, "in_the_perfect_film": "Zn at 1.88 Å (4 O), Zn at 1.95 Å (4 O), Zn at 1.96 Å (4 O)", "moved_from_there_Å": 0.21, "in_the_perfect_film_in_r²SCAN": {"C_Q_MHz": 3.38, "η": 0.61}, "C_Q_MHz": {"r²SCAN": 2.44, "LAK": 2.34, "HSE06": 2.55}, "η": {"r²SCAN": 0.71, "LAK": 0.63, "HSE06": 0.74}}, {"nucleus": "⁶⁷Zn of atom 37", "is": "the nearest metal to an H on metal", "neighbours": "O at 1.96, 2.08, 2.09 and 2.22 Å; H at 1.88 Å; nearest metal Zn at 2.96 Å", "from_the_defect_Å": 1.88, "in_the_perfect_film": "O at 1.96, 1.96, 2.03 and 2.08 Å; nearest metal Zn at 2.90 Å", "moved_from_there_Å": 0.17, "in_the_perfect_film_in_r²SCAN": {"C_Q_MHz": 17.9, "η": 0.58}, "C_Q_MHz": {"r²SCAN": 13.5, "LAK": 13.5, "HSE06": 13.3}, "η": {"r²SCAN": 0.67, "LAK": 0.69, "HSE06": 0.74}}], "other_atoms_within_4_Å": {"columns": "the atom (and its neighbours), its distance from the defect in Å, C_Q in MHz in the perfect film in r²SCAN, the same here in r²SCAN, LAK and HSE06, and η here in r²SCAN", "rows": ["Zn 39 (3 O and 1 H, was 4 O) 1.90 18.5 -17.2 -17.5 -18.0 0.56", "Zn 59 (4 O and 1 H, was 4 O) 1.97 13.0 10.7 11.0 10.8 0.82", "O 151 (In2Zn2) 2.92 -2.48 2.27 -2.20 2.37 0.94", "Zn 50 (4 O) 2.95 13.8 30.9 31.5 31.2 0.34", "O 126 (InZn3, was InZn2) 2.96 -4.88 4.66 4.49 4.84 0.86", "O 114 (InZn3) 3.15 2.13 2.09 2.03 2.18 0.55", "O 79 (InZn3) 3.19 -1.80 2.25 2.22 2.33 0.60", "O 140 (InZn3) 3.25 1.30 -1.49 -1.44 1.52 0.90", "O 133 (InZn3) 3.26 2.70 2.98 2.85 3.09 0.46", "O 119 (Zn4) 3.29 1.12 1.38 1.26 1.45 0.23", "O 135 (InZn3) 3.34 -2.09 -1.93 -1.88 -1.93 0.87", "O 74 (InZn3) 3.44 1.62 1.54 1.43 1.66 0.53", "Zn 56 (4 O) 3.50 13.5 -13.8 -14.1 -14.4 0.52", "O 112 (InZn3) 3.69 3.18 3.09 2.94 3.21 0.67", "Zn 58 (4 O) 3.69 21.0 27.1 27.5 27.8 0.94", "Zn 52 (4 O) 3.71 23.9 22.2 22.6 22.7 0.75", "O 146 (Zn4) 3.79 -2.34 1.65 1.67 1.62 0.54", "In 16 (5 O) 3.82 294 298 295 -314 0.99", "Zn 69 (4 O) 3.93 -22.3 -22.1 -22.3 -23.0 0.96", "O 143 (Zn4) 3.94 -1.81 -1.93 -1.83 -2.01 0.53"]}, "run_times": ["r²SCAN ground state, with core levels and field gradients, in VASP, 2 runs (153 atoms): 521 to 571 s each on 16 vCPUs (AMD EPYC).", "LAK ground state, with core levels and field gradients, in VASP (153 atoms): 509 s on 16 vCPUs (AMD EPYC).", "HSE06 ground state, with core levels and field gradients, in VASP (153 atoms): 1,769 s on 16 vCPUs (Intel Xeon)."]}